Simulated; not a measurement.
{"title": "HBr breaking the Ge–Ge dimer bond of (*Ge)₂(*GeH)GeH, on Ge(100)-(2×1), with one H on each dimer atom", "sort": "cleavage of a dimer bond", "process": "chemical etching, by neutral molecules or atoms in a vacuum, with no ions, light or solvent", "equation": "(*Ge)₂(*GeH)GeH + HBr(g) → (*Ge)₂GeHBr + *GeH₂", "notation": "A star marks an atom that is bound to the rest of the solid, a dot a dangling bond, and (g) one molecule or atom in the gas.", "surface": "Ge(100)-(2×1), with one H on each dimer atom.", "molecules": ["HBr, hydrogen bromide"], "series": [{"series": "A molecule breaks one of a surface atom's bonds (the proton's relay: none; the surface: Ge(100)-(2×1), with one H on each dimer atom; the site: 1; the bond: to *GeH (a dimer bond); the atom's end groups: H; the atom's bonds to the solid: 3)", "what_changes": "the etchant", "here": "HBr"}, {"series": "A molecule breaks one of a surface atom's bonds (the etchant: HBr; the proton's relay: none; the surface: Ge(100)-(2×1), with one H on each dimer atom; the site: 1; the atom's end groups: H; the atom's bonds to the solid: 3; the kind of bond: one to the solid)", "what_changes": "the bond", "here": "to *GeH (a dimer bond)"}, {"series": "A molecule breaks one of a surface atom's bonds (the etchant: HBr; the proton's relay: none; the surface: Ge(100)-(2×1), with one H on each dimer atom; the site: 1; the bond: to *GeH (a dimer bond); the atom's bonds to the solid: 3)", "what_changes": "the atom's end groups", "here": "H"}, {"series": "A molecule breaks one of a surface atom's bonds (the etchant: HBr; the proton's relay: none; the atom's end groups: H; the atom's bonds to the solid: 3; the kind of bond: one to the solid)", "what_changes": "the surface and its site, and where an atom has unlike bonds the one that breaks", "here": "Ge(100)-(2×1), with one H on each dimer atom; site 1; (*Ge)₂(*GeH)GeH; bond to *GeH (a dimer bond)"}], "method": {"slab": "The slab was cut from the bulk crystal, with 7 atomic layers and an H-capped back. The lowest 2 layers and their H are held. For this record DFT relaxed all but the 32 held atoms of the slab's 80 (Ge₅₆H₂₄), in a periodic cell of 11.31 by 11.31 Å at 90° (1.28 nm²) that is 25 Å high. The cell's sides and the held atoms' places were set beforehand, with our DFT code, another plane-wave PAW code.", "dft": "Plane-wave PAW DFT in VASP 6.6.1, with a cutoff of 500 eV, a 2×2 mesh of k-points shifted from Γ by 0.5 and 0.5 of a step, Gaussian smearing of 0.01 eV and a dipole correction. Each gas is one molecule in a box, at the same cutoff. The PAW datasets are VASP's Br_GW, Ge_GW, Ge_d and H_GW, whose projectors are applied in real space on slabs. Of an element's two, the one with the d shell as valence is for its atoms in the bonds that the search named, those that leave, those bound to N, O or F before the step, and a gas's. Structures were converged on r²SCAN+rVV10's own forces, to 0.03 eV/Å unless a doubt says otherwise, by our optimiser, in which a learned potential only chooses the next point. A few later relaxations took BFGS steps instead. Each energy is then a single point from a fresh start, with its total moment held at a whole number. Where a closed shell on a slab had orbitals that polarise easily, or a narrow gap, a start with opposed moments was tried too, and a triplet if that won, if the gap was narrow or, in r²SCAN+rVV10, if one atom had filled and empty levels close together. A molecule with a small gap was tried at other total moments. Other methods began from r²SCAN+rVV10's moments, and on a slab kept an open shell's total. The lowest state is given, and that search can miss a lower one. The values in HSE06-D3(BJ), rev-vdW-DF2 and RPBE are such single points on r²SCAN+rVV10's structures, and not those methods' own minima or saddles. RPBE has no dispersion term, so can put a state that dispersion binds, as it does a large adsorbed molecule, far too high. Short launches in RPBE start each run, seed its spins, and print the charges of r²SCAN+rVV10's orbitals, which they then hold still. Their energies and forces, of which VASP can warn, aren't used. HSE06's exact exchange is on VASP's coarser grid (PRECFOCK = Fast), which by an estimate puts about 1% of such cases off by 0.02 to 0.05 eV, or over 10% of a small value.", "search": "Paths were searched with the potential PET-MAD (PET-MAD-S 1.6, learned from r²SCAN without spin), with D3(BJ) added. From 1 choice of reacting atoms it relaxed 110 poses with the bonds half made, tried to climb from 16 of them to saddles, and drove the bonds from 10 other starts, and found 24 paths, repeats included. 3 of the lowest paths were then tried in DFT. The record gives one that runs downhill from the gas if there is one, and otherwise the lowest, preferring those without side reactions. Each saddle has a negative curvature in DFT, and was followed down on both sides. A lower path, or another reaction altogether, may exist. Any barrier between the gas and the path's start wasn't searched for in DFT. Beside those counts, a second search from 36 new starts, with another learned potential, offered DFT one further path. The lowest product was also sought by a second search, from new starts. DFT also relaxed an adsorbed form that was built from a like step's. That gave the adsorbed complex.", "clusters": "A value “on a cluster” is the slab's in HSE06-D3(BJ), plus the named method's less HSE06-D3(BJ)'s on H15BrGe9, which is cut from each structure around the reacting atoms, with H on its 12 cut bonds. A gas is its own cluster. Those runs are PySCF's, all-electron and scalar-relativistic (X2C), with density fitting and no counterpoise correction. The functionals are in x2c-TZVPPall with added diffuse functions, and the VV10 and rVV10 terms are evaluated on densities that were converged without them. Whatever the cluster leaves out, such as most of a molecule's binding by dispersion, stays the hybrid's. As a test of the cut, the change from r²SCAN+rVV10 to HSE06-D3(BJ) in the reaction energy differs by 0.05 eV between cluster and slab, or 7% of that value. In six steps of deposition, ωB97M-V's values on a cluster lay a mean 0.07 eV (6%) from its values on the whole slab in our DFT code, mostly binding more, and 0.19 eV (25%) for one adsorption.", "zero_point_terms": "They are harmonic, from the vibrations of 10 atoms at and around the reacting bonds, with all the others held. DFT's are from central differences of 0.03 Å, which soften the turning of an X–H, so that a free H₂'s or HF's reads up to about 200i cm⁻¹. "}, "known_errors": ["Where 17 saddles from the same search were set against experiments, mostly for small molecules on silicon and metals, r²SCAN+rVV10's energy from the gas was off by 0.38 eV on average (70% of their mean size), and too low in 16. Against seven measured activation energies of eliminations from silanes, halodisilanes and germanes in the gas, r²SCAN+rVV10 with zero-point terms was off by 0.18 eV on average (8%), and missed our mark on the changes between like reactions (0.28 eV off, or about 100% of their mean size). On those molecules ωB97M-V (7%) and CCSD(T) (5%) met our marks. The highest step of one atom's removal didn't predict the measured activation energies of eight whole etches of Si and SiO₂, and missed our mark. Three of those, all by halogens or their atoms, had a stage for which no path to a stable product was found, and the other five were off by 0.8 eV on average (about 80%). These checks, and any counts of repeated searches, are from calculations in our DFT code, another code. The quickest 26 of 28 steps that were searched afresh in both codes had the same sort of outcome, though in one a search found only a part of the path. Their r²SCAN+rVV10 barriers and other energies differed by a mean 0.018 eV (under 2%), and by at most 0.05 eV but for two reaction energies (0.13 and 0.28 eV), whose searches probably found different products. The other 2 weren't compared.", "In a random 44 steps with a whole barrier, a harder search from another seed moved that by a mean 0.04 eV (3%), and lowered no highest saddle by over 0.05 eV, but in two it found only a barrier 0.3 or 0.5 eV (5 or 48%) higher. Of eight with a partial or stray path, it lowered one by 1.05 eV (75% of those barriers' mean). Of 11 with no barrier, it gave a saddle in one. ", "Energies are electronic ones, extrapolated to no smearing, with no zero-point, thermal or entropy terms and no spin–orbit coupling. They hold for this slab and coverage, and the slab's size wasn't varied for this case."], "doubts": ["Some of these results are doubtful; see the notes after them."], "reacting_bonds": {"mechanism_searched": "The reacting Ge atom gains Br, and the Ge atom from which it parts gains H.", "site_and_mechanism": "directly", "bonds_to_form": ["Ge49–Br81", "Ge52–H82"], "bonds_to_break": ["Br81–H82", "Ge49–Ge52"]}, "outcome": "One saddle was found on the path.", "values": [{"quantity": "barrier", "definition": "The energy of the saddle less that of the adsorbed complex. The path itself starts 0.04 eV above the latter, and no barrier between those two was calculated.", "eV": {"r²SCAN+rVV10": 1.2, "HSE06-D3(BJ)": 1.32, "rev-vdW-DF2": 1.1, "RPBE": 1.22, "ωB97M-V on a cluster": null}, "agreement": "The slab's 3 methods with dispersion span 0.22 eV, or 18% of r²SCAN+rVV10's value.", "zero_point_term_to_add_eV": {"r²SCAN+rVV10": -0.05}}, {"quantity": "saddle's energy from the gas", "definition": "The energy of the saddle less that of the reactants apart. It's negative where the saddle lies below the gas's level.", "eV": {"r²SCAN+rVV10": 0.99, "HSE06-D3(BJ)": 1.03, "rev-vdW-DF2": 0.88, "RPBE": 1.39, "ωB97M-V on a cluster": 1.23}, "agreement": "The slab's 3 methods with dispersion agree on the sign, and span 0.15 eV, or 15% of r²SCAN+rVV10's value. RPBE, without dispersion, has the same sign as r²SCAN+rVV10.", "zero_point_term_to_add_eV": {"r²SCAN+rVV10": -0.03}}, {"quantity": "reverse barrier", "definition": "The energy of the saddle less that of the path's end.", "eV": {"r²SCAN+rVV10": 1.72, "HSE06-D3(BJ)": 1.82, "rev-vdW-DF2": 1.57, "RPBE": 1.64, "ωB97M-V on a cluster": 2.01}, "agreement": "The slab's 3 methods with dispersion span 0.25 eV, or 15% of r²SCAN+rVV10's value.", "zero_point_term_to_add_eV": {"r²SCAN+rVV10": -0.09}}, {"quantity": "largest rise", "definition": "Each method's own largest rise from one state to a later one, between the reactants and the products, among the states that it calculated. In r²SCAN+rVV10 it's from the adsorbed complex to the saddle.", "eV": {"r²SCAN+rVV10": 1.2, "HSE06-D3(BJ)": 1.32, "rev-vdW-DF2": 1.1, "RPBE": 1.39, "ωB97M-V on a cluster": null}, "agreement": "The slab's 3 methods with dispersion span 0.22 eV, or 18% of r²SCAN+rVV10's value.", "zero_point_term_to_add_eV": {"r²SCAN+rVV10": -0.05}}, {"quantity": "adsorption energy", "definition": "The energy of the adsorbed complex less that of the reactants apart. It's negative where the gas binds, before it reacts. Only places near the reacting sites were searched.", "eV": {"r²SCAN+rVV10": -0.21, "HSE06-D3(BJ)": -0.29, "rev-vdW-DF2": -0.22, "RPBE": 0.17, "ωB97M-V on a cluster": null}, "agreement": "The slab's 3 methods with dispersion agree on the sign, and span 0.08 eV, or 38% of r²SCAN+rVV10's value. RPBE, without dispersion, has the opposite sign to r²SCAN+rVV10.", "zero_point_term_to_add_eV": {"r²SCAN+rVV10": 0.02}}, {"quantity": "reaction energy", "definition": "The energy of the path's end less that of the reactants apart. It's negative where the step releases energy. The product is the minimum in which this path ends, and may not be the lowest.", "eV": {"r²SCAN+rVV10": -0.72, "HSE06-D3(BJ)": -0.79, "rev-vdW-DF2": -0.69, "RPBE": -0.24, "ωB97M-V on a cluster": -0.78}, "agreement": "The slab's 3 methods with dispersion agree on the sign, and span 0.10 eV, or 14% of r²SCAN+rVV10's value. RPBE, without dispersion, has the same sign as r²SCAN+rVV10.", "zero_point_term_to_add_eV": {"r²SCAN+rVV10": 0.06}}], "rate_constants": {"about": "log₁₀ of rates in s⁻¹ over one saddle at one site, by harmonic transition-state theory. Each takes its method's energies, and r²SCAN+rVV10's quantum vibrations of the atoms that the zero-point terms cover, with those under 50 cm⁻¹ raised to that. The spread is that of the methods with dispersion. It isn't the whole error, since tunnelling, other paths, anharmonic motion and the other atoms' entropy are left out. None is given where a barrier is too low for the theory, or from a molecule that the method binds by under 3kT. They haven't been checked against measurements, and aren't rates of growth or etching.", "tables": [{"of": "From the gas over the saddle. It's for a free site and an ideal gas at 1 Torr, and holds while adsorbed molecules mostly desorb again. None is given where they would mostly fill the site.", "rates": [{"celsius": 25, "log10_per_second": {"r²SCAN+rVV10": -13.4, "HSE06-D3(BJ)": -14.0, "rev-vdW-DF2": -11.5, "RPBE": -20.2, "ωB97M-V on a cluster": -17.5}, "spread_in_decades": 6.0}, {"celsius": 250, "log10_per_second": {"r²SCAN+rVV10": -6.3, "HSE06-D3(BJ)": -6.7, "rev-vdW-DF2": -5.2, "RPBE": -10.2, "ωB97M-V on a cluster": -8.6}, "spread_in_decades": 3.4}, {"celsius": 600, "log10_per_second": {"r²SCAN+rVV10": -2.4, "HSE06-D3(BJ)": -2.6, "rev-vdW-DF2": -1.7, "RPBE": -4.7, "ωB97M-V on a cluster": -3.8}, "spread_in_decades": 2.1}]}, {"of": "From the adsorbed complex over the saddle. The molecule can desorb instead, so this doesn't rank gases by how readily they react.", "rates": [{"celsius": 25, "log10_per_second": {"r²SCAN+rVV10": -7.1, "HSE06-D3(BJ)": -9.1, "rev-vdW-DF2": -5.3, "RPBE": null}, "spread_in_decades": 3.8}, {"celsius": 250, "log10_per_second": {"r²SCAN+rVV10": 1.3, "HSE06-D3(BJ)": 0.1, "rev-vdW-DF2": 2.3, "RPBE": null}, "spread_in_decades": 2.2}, {"celsius": 600, "log10_per_second": {"r²SCAN+rVV10": null, "HSE06-D3(BJ)": 5.0, "rev-vdW-DF2": null, "RPBE": null}}]}, {"of": "Backwards from the path's end over the saddle.", "rates": [{"celsius": 25, "log10_per_second": {"r²SCAN+rVV10": -14.9, "HSE06-D3(BJ)": -16.6, "rev-vdW-DF2": -12.4, "RPBE": -13.6, "ωB97M-V on a cluster": -19.8}, "spread_in_decades": 7.4}, {"celsius": 250, "log10_per_second": {"r²SCAN+rVV10": -2.9, "HSE06-D3(BJ)": -3.9, "rev-vdW-DF2": -1.5, "RPBE": -2.1, "ωB97M-V on a cluster": -5.7}, "spread_in_decades": 4.2}, {"celsius": 600, "log10_per_second": {"r²SCAN+rVV10": 3.5, "HSE06-D3(BJ)": 2.9, "rev-vdW-DF2": 4.4, "RPBE": 4.0, "ωB97M-V on a cluster": 1.8}, "spread_in_decades": 2.6}]}]}, "notes": ["A separate search over sites and conformers found no product of this equation alone that lies more than 0.05 eV below this path's.", "ωB97M-V on a cluster gave no energy for the adsorbed complex. That calculation wasn't run."], "states": {"about": "All of these are r²SCAN+rVV10's, unless a key names another method. An atom's number is its place in the cell, and a bonded neighbour is any atom within about 1.3 times the sum of the covalent radii, which at a saddle can be a mere contact. Energies count from the surface before the step, with any arriving gas far away. An imaginary wavenumber is from DFT's curvature along a direction that the optimiser's model gave, so its size is roughly a lower limit. Stiff vibrations are the harmonic ones above 1300 cm⁻¹, of the atoms around the reacting bonds alone. A slab's gap and edges are those of the whole thin slab at its k-points, surface states and underside included, so they aren't the material's own. Those points omit Γ, so they can overstate even the slab's gap, and serve only to compare states. Where a molecule has no bound empty level, its LUMO is a state of its box. The dipole is the whole cell's, and is positive where its positive end is on top. Bader's charges are left out where their basins were doubtful, and on a slab with covalent bonds between like atoms, where their signs can mislead. Hirshfeld's are on another scale, and are usually several times smaller. ", "in_order": [{"state": "the surface before the step", "is": "a minimum", "lengths_Å": {"Ge49–Ge52": 2.5}, "stiff_vibrations_per_cm": [2048, 2055], "bonded_neighbours_Å": {"Ge49": "H73 1.54, Ge42 2.45, Ge41 2.45, Ge52 2.50", "Ge52": "H76 1.54, Ge44 2.45, Ge45 2.45, Ge49 2.50"}, "hirshfeld_charges_e": {"Ge49": 0.06, "Ge52": 0.06}, "gap_eV": {"r²SCAN+rVV10": 1.38, "HSE06-D3(BJ)": 1.74}, "band_edges_from_the_vacuum_eV": {"r²SCAN+rVV10": {"highest_filled": -4.92, "lowest_empty": -3.54}, "HSE06-D3(BJ)": {"highest_filled": -5.11, "lowest_empty": -3.37}}, "dipole_e_Å": -0.02}, {"state": "the arriving gas", "is": "a molecule of HBr", "lengths_Å": {"Br81–H82": 1.42}, "stiff_vibrations_per_cm": [2650], "bonded_neighbours_Å": {"Br81": "H82 1.42", "H82": "Br81 1.42"}, "hirshfeld_charges_e": {"Br81": -0.09, "H82": 0.09}, "homo_lumo_gap_eV": {"r²SCAN+rVV10": 6.77, "HSE06-D3(BJ)": 7.31}}, {"state": "the adsorbed complex", "is": "a minimum off the path, the lowest that was found with the gas whole, which may lie at another site", "energy_eV": -0.21, "lengths_Å": {"Br81–H82": 1.44, "H82–H73": 1.78, "H82–Ge49": 2.91}, "stiff_vibrations_per_cm": [1948, 2054, 2432], "bonded_neighbours_Å": {"Ge49": "H73 1.55, Ge42 2.45, Ge41 2.45, Ge52 2.50", "H73": "Ge49 1.55", "Br81": "H82 1.44", "H82": "Br81 1.44"}, "hirshfeld_charges_e": {"Ge49": 0.06, "H73": -0.07, "Br81": -0.03, "H82": 0.06}, "gap_eV": {"r²SCAN+rVV10": 1.38, "HSE06-D3(BJ)": 1.74}, "dipole_e_Å": -0.1}, {"state": "the path's start", "is": "a minimum", "energy_eV": -0.17, "lengths_Å": {"Ge49–Br81": 4.22, "Ge52–H82": 3.59, "Br81–H82": 1.43, "Ge49–Ge52": 2.5}}, {"state": "the saddle", "is": "a saddle", "energy_eV": 0.99, "lengths_Å": {"Ge49–Br81": 3.37, "Ge52–H82": 1.79, "Br81–H82": 2.1, "Ge49–Ge52": 3.08}, "angles_deg": {"H82–Br81–Ge49": 27, "Ge52–Ge49–Br81": 63, "Br81–H82–Ge52": 120, "Ge49–Ge52–H82": 31}, "imaginary_wavenumber_per_cm": 544, "stiff_vibrations_per_cm": [1310, 2091, 2093], "bonded_neighbours_Å": {"Ge49": "H73 1.53, H82 1.79, Ge41 2.44, Ge42 2.45", "Ge52": "H76 1.53, H82 1.79, Ge44 2.44, Ge45 2.45", "Br81": "none", "H82": "Ge49 1.79, Ge52 1.79"}, "hirshfeld_charges_e": {"Ge49": 0.14, "Ge52": 0.14, "Br81": -0.28, "H82": -0.04}, "gap_eV": {"r²SCAN+rVV10": 1.29, "HSE06-D3(BJ)": 1.69}, "dipole_e_Å": -0.58}, {"state": "the path's end", "is": "a minimum", "energy_eV": -0.72, "lengths_Å": {"Ge49–Br81": 2.34, "Ge52–H82": 1.53, "Br81–H82": 2.85, "Ge49–Ge52": 4.53}, "stiff_vibrations_per_cm": [2032, 2060, 2129], "bonded_neighbours_Å": {"Ge49": "H73 1.55, Br81 2.34, Ge41 2.44, Ge42 2.44", "Ge52": "H82 1.53, H76 1.54, Ge44 2.43, Ge45 2.43", "Br81": "Ge49 2.34", "H82": "Ge52 1.53"}, "hirshfeld_charges_e": {"Ge49": 0.13, "Ge52": 0.1, "Br81": -0.12, "H82": -0.06}, "gap_eV": {"r²SCAN+rVV10": 1.49, "HSE06-D3(BJ)": 1.85}, "dipole_e_Å": -0.21}]}, "structures": {"about": "Positions in Å of the reacting groups and the atoms that hold them, with the vacuum along +z. The minima and saddles are r²SCAN+rVV10's. The slab is periodic in its plane, so two bonded atoms may be printed a cell apart.", "the path's start": "Ge41 4.31 4.16 14.02; Ge42 7.16 6.99 14.03; Ge44 6.98 1.50 14.01; Ge45 9.82 4.33 14.03; Ge49 6.19 5.12 15.27; Ge52 7.95 3.35 15.28; H73 5.79 5.51 16.72; H76 8.32 2.95 16.72; Br81 8.39 5.62 18.83; H82 7.22 5.57 18.01", "the saddle": "Ge41 4.29 4.11 13.97; Ge42 7.17 7.04 14.08; Ge44 6.95 1.46 13.96; Ge45 9.87 4.35 14.08; Ge49 5.95 5.30 15.30; Ge52 8.14 3.12 15.30; H73 5.39 5.64 16.69; H76 8.48 2.56 16.68; Br81 8.38 5.54 17.62; H82 7.37 4.54 16.08", "the path's end": "Ge41 4.26 4.16 14.02; Ge42 7.15 7.05 14.02; Ge44 7.03 1.45 14.03; Ge45 9.86 4.29 14.03; Ge49 5.42 5.89 15.30; Ge52 8.63 2.69 15.38; H73 4.35 6.96 15.61; H76 9.66 1.65 15.85; Br81 6.07 5.25 17.45; H82 8.00 3.32 16.62"}, "notes_on_the_results": {"doubts": ["Another proposed path, which might be lower, came to nothing in DFT. It reacted in another way first."]}, "run_times": ["search for the step's paths with the learned potential PET-MAD and D3(BJ) (82 atoms): 1,542 s on 16 vCPUs (AMD EPYC).", "starts for a second search with the learned potential PET-MAD and D3(BJ) (82 atoms): 238 s on 8 vCPUs (AMD EPYC).", "searches for saddles and their ends with a learned potential, and not DFT (82 atoms): 74 s on one shared H100.", "single points on a second search's paths with the learned potential PET-MAD and D3(BJ) (82 atoms): 26 s on 4 vCPUs (AMD EPYC).", "search for the lowest product with the learned potential PET-MAD and D3(BJ) (82 atoms): 141 s on 16 vCPUs (AMD EPYC).", "first guesses at the step's saddles with the learned potential PET-MAD and D3(BJ) (82 atoms): 169 s on 16 vCPUs (AMD EPYC).", "relaxations with a learned potential, and not DFT (82 atoms): 52 s on one shared H100.", "checks of the proposed structures with the learned potential PET-MAD and D3(BJ) (82 atoms): 21 s on 8 vCPUs (AMD EPYC).", "single points of a molecule or a capped cluster in HSE06-D3(BJ), ωB97M-V, r²SCAN+rVV10, in a triple-zeta basis, in PySCF, 3 runs (23 to 25 atoms): 354 to 401 s each on 16 vCPUs (AMD EPYC, Intel Xeon).", "single points of a molecule or a capped cluster in HSE06-D3(BJ), ωB97M-V, r²SCAN+rVV10, in a triple-zeta basis, in PySCF (2 atoms): 10 s on 8 vCPUs (AMD EPYC)."]}